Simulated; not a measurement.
{"formula": "(NH4)2CrCl5·H2O", "space_group": "Pnma", "property": "Bader charges", "method": {"name": "r²SCAN+U+rVV10 (U = 1 eV on Cr), with Bader's analysis of the density", "program": "our DFT code", "known_error": "In our tests on over 100 crystals, our DFT code's and VASP's mean charges of an element differed by 0.01 e in the median, and by about 0.3 e at most, in perchlorates, where our DFT code's match a calculation with all the electrons."}, "notes": ["Sites are numbered by element in the order of the structure's list, and are given only where an element's atoms differ by 0.05 e or more.", "A Bader charge is not an oxidation state: in a salt it's usually smaller, and in an alloy it also counts how the atoms share the space.", "Our own script averages the atoms' charges, and gives any maximum of the density on a bond between two like atoms of a non-metal or metalloid to those atoms.", "The remaining notes are on the crystal's structure and ground state.", "In our tests on oxides, the gap in r²SCAN with a U missed measured ones by 0.5 eV on average, and was about as often too wide as too narrow.", "r²SCAN+U+rVV10 can choose the wrong magnetic order, or give one to a crystal that really has none."], "structure": {"cell": {"a": 13.514, "b": 9.789, "c": 6.838}, "sites": [["N", "8d", 0.1362, -0.0068, 0.1679], ["H", "8d", 0.0324, 0.6692, 0.5519], ["H", "8d", 0.0621, 0.5094, 0.2003], ["H", "8d", 0.1435, -0.0105, 0.0188], ["H", "8d", 0.1668, 0.0818, 0.2221], ["H", "8d", 0.1705, 0.5901, 0.2299], ["Cr", "4c", 0.1103, 0.25, 0.6954], ["O", "4c", 0.4887, 0.25, 0.9797], ["Cl", "4c", 0.0077, 0.25, 0.9719], ["Cl", "4c", 0.2169, 0.25, 0.4228], ["Cl", "4c", 0.2478, 0.25, 0.8998], ["Cl", "8d", 0.1052, 0.0085, 0.6848]], "relaxed_in": "r²SCAN+U+rVV10 (U = 1 eV on Cr)", "starting_structure": "a calculated one from the Materials Project"}, "values": {"mean_charges_e": {"N": -1.15, "H": 0.52, "Cr": 1.72, "O": -1.23, "Cl": -0.67}, "charges_of_unlike_sites_e": {"H1": 0.63, "H2": 0.48, "H3": 0.49, "H4": 0.5, "H5": 0.49}, "mean_basin_volumes_Å3": {"N": 14.6, "H": 2.6, "Cr": 8.9, "O": 16.2, "Cl": 29.1}}, "ground_state": {"method": "r²SCAN+U+rVV10", "program": "our DFT code", "energy_above_hull_meV_per_atom": 0, "magnetic_order": "antiferromagnetic"}, "run_times": {"this_property": ["Our DFT code, r²SCAN+U+rVV10 single point with Bader charges (76 atoms, 48 k-points, spin-polarised): 3.3 min on 16 vCPUs (Intel Xeon)."]}}